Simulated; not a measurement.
{"formula": "SrMnPF", "space_group": "P4/nmm", "property": "orbital make-up of the electronic states", "method": {"name": "r²SCAN, with Löwdin's projections of the states", "program": "our DFT code", "known_error": "In our tests on 61 crystals, our DFT code and VASP agreed within 0.05 eV on a centre and 1 point on a share nine times in ten, but another choice of orbitals often changes a share by 10 to 60% of itself, and typically moves a centre by 0.1 eV, or by 0.3 for an early metal's d and 0.7 for a metal's p."}, "notes": ["Our DFT code projects the states on free atoms' orbitals, made orthogonal by Löwdin's method, and our own script averages over energy, so counts and shares are approximate.", "A shell's centre is the mean energy of the middle 80% of its filled states, over all its element's atoms, and its marks are the means around their 10% and 90% points. Its count includes its share of the bonds, so a formally empty shell has one too.", "What a shell has below the lowest energy that is counted, as in the 2s bands of N, O and F, is left out, so its count can be short.", "Energies are from the valence-band top, and states are counted down to −12 eV. A shell may have gaps between its marks, so its centre is a mean and needn't be a level. Weight in a distant band can pull a mark far out, and the centre too.", "The shares of the highest filled and the lowest empty state are means over any states that are degenerate with them. Those within 0.3 eV can differ, since a flatter band nearby can outweigh that state.", "The rest of the states lies in shells that aren't named, such as most elements' outer s, or in no orbital, as between the atoms. Most metals' empty p shells aren't projected on, so their neighbours' counts and shares take in part of that weight.", "The empty d shell of Sr is projected on for the shares, and not for the counts.", "The d shell of Sr is wide enough to take in part of the neighbours' states, so its weight in the filled states can be too high.", "The remaining notes are on the crystal's structure and ground state.", "r²SCAN can choose the wrong magnetic order, or give one to a crystal that really has none."], "caution": "The crystal's structure or ground state is in some doubt; see the notes after the results.", "structure": {"origin_choice": 2, "cell": {"a": 4.038, "c": 8.968}, "sites": [["Sr", "2c", 0.25, 0.25, 0.3419], ["Mn", "2a", 0.75, 0.25, 0], ["P", "2c", 0.25, 0.25, 0.8455], ["F", "2b", 0.75, 0.25, 0.5]], "relaxed_in": "r²SCAN", "starting_structure": "a calculated one from the Materials Project"}, "values": {"filled_shells": {"Mn 3d": {"electrons_per_atom": 5.6, "centre_eV": -2.89, "lower_mark_eV": -4.3, "upper_mark_eV": -0.9}, "P 3p": {"electrons_per_atom": 4.5, "centre_eV": -2.77, "lower_mark_eV": -4.6, "upper_mark_eV": -0.7}, "F 2p": {"electrons_per_atom": 5.8, "centre_eV": -6.13, "lower_mark_eV": -6.7, "upper_mark_eV": -5.5}}, "shares_within_0.3_eV_of_the_valence_band_top_percent": {"Mn 3d": 48, "P 3p": 43, "Sr 4d": 5, "the rest": 4}, "shares_within_0.3_eV_of_the_conduction_band_bottom_percent": {"Mn 3d": 73, "Sr 4d": 11, "P 3p": 3, "F 2p": 1, "the rest": 13}, "shares_of_the_highest_filled_state_percent": {"Mn 3d": 48, "P 3p": 45, "Sr 4d": 4, "the rest": 3}, "shares_of_the_lowest_empty_state_percent": {"Mn 3d": 72, "Sr 4d": 10, "F 2p": 2, "P 3p": 1, "the rest": 15}}, "ground_state": {"method": "r²SCAN", "program": "our DFT code", "energy_above_hull_meV_per_atom": 0, "magnetic_order": "antiferromagnetic"}, "notes_on_the_results": {"notes": ["The remaining notes are on the crystal's structure and ground state.", "Without a U, the gap in r²SCAN of a compound with moments on an open d shell can be several times too narrow."]}, "run_times": {"this_property": ["Our DFT code, r²SCAN single point with density of states, 2 runs (8 atoms, 196 k-points, 1,372-point k-mesh for the density of states, spin-polarised): 26 s each on 16 vCPUs (AMD EPYC).", "Of these, the runs added for the analysis of the shells (methods run: r²SCAN) used 6.9 vCPU-minutes.", "Of these, the runs added for the analysis of the band edges (methods run: r²SCAN) used 6.9 vCPU-minutes.", "A calculation may also rest on runs that weren't added for it."]}}